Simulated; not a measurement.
{"formula": "PrGdCu2O2Se2", "space_group": "P4mm", "property": "refractive index and optical absorption", "method": {"name": "r²SCAN by independent particles, moved to HSE06's gap, without excitons, local fields, phonons or spin–orbit coupling", "program": "our DFT code", "known_error": "We have no test on magnets or with 4f electrons held in the core, and in our tests on 54 other crystals with direct gaps over 1.2 eV, it missed the refractive index measured below the gap by 3% on average."}, "notes": ["In a magnet one shift for all transitions is crude, and those within an ion's own shell, which colour many such crystals, are missing. The 4f electrons of Pr are held in the core, so every transition from or to them is missing, and the real crystal can absorb light below these onsets. r²SCAN misplaces the f levels of Gd, so the transitions from or to them are unreliable.", "Spin–orbit coupling, which is left out, may lower the onsets.", "The onsets share the error of HSE06's gap. In our tests on 80 compounds of Cu or Ag, HSE06 missed the measured gap by 0.35 eV on average, and was usually too narrow.", "The remaining notes are on the crystal's structure and ground state.", "Pr is calculated as trivalent, with its 4f electrons held in the core, so their moment and levels are left out. Its PAW file is pslibrary's, regenerated with an added f projector that was set by agreement with VASP.", "r²SCAN binds monovalent Cu in oxides too weakly against divalent Cu and the metal, by about 0.1 eV for each Cu atom in our test against measurement. So it makes Cu₂O unstable against CuO and Cu, though the real one is stable. Pr's filled 4f level can really lie above the anions' bands, and narrow the gap greatly.", "The gap in r²SCAN is typically 20 to 30% too narrow, by our tests.", "r²SCAN can choose the wrong magnetic order, or give one to a crystal that really has none."], "values": {"refractive_index_at_long_wavelengths": 2.61, "electronic_permittivity": 6.79, "refractive_index_at_589_nm": 2.8, "refractive_index_at_589_nm_by_polarisation": {"across c": 2.85, "along c": 2.7}, "birefringence_at_long_wavelengths": 0.098, "birefringence_at_589_nm": 0.149, "abbe_number": null, "onset_of_direct_absorption_at_1_per_μm_eV": 2.51, "onset_above_band_gap_eV": 0.05, "onset_of_direct_absorption_at_10_per_μm_eV": 3.11, "direct_absorption_at_589_nm_per_μm": 0, "efficiency_of_an_ideal_solar_cell_0.5_μm_thick_by_direct_absorption_percent": 11.6}, "structure": {"cell": {"a": 3.97, "c": 8.774}, "sites": [["Pr", "1a", 0, 0, 0], ["Gd", "1b", 0.5, 0.5, 0.2712], ["Cu", "2c", 0.5, 0, 0.6347], ["O", "2c", 0.5, 0, 0.1449], ["Se", "1a", 0, 0, 0.4634], ["Se", "1b", 0.5, 0.5, 0.8112]], "relaxed_in": "r²SCAN", "starting_structure": "a calculated one from the Open Quantum Materials Database"}, "ground_state": {"method": "r²SCAN", "program": "our DFT code", "energy_above_hull_meV_per_atom": 3, "magnetic_order_without_the_4f_moments_of_Pr": "antiferromagnetic"}, "notes_on_the_results": {"notes": ["Every transition is moved up by 0.67 eV, which makes the least direct gap 2.46 eV, as in HSE06. That is also its band gap.", "The transition across r²SCAN's least direct gap is allowed: its Kane energy 2|p|²/m is 2.24 eV, as a mean over polarisations (3.4 across c and 0.00 along c). That is summed over the 2 transitions within about 0.03 eV of the lowest.", "Some polarisation reaches 1 per μm at 2.49 eV, and at 3.05 eV all of them do, a spread of 0.56 eV. By axis, it is first reached at 2.49 eV across c and 3.05 eV along c.", "Up to 9 eV, the mean ε₂, smoothed by 0.1 eV, has peaks of 6.6 at 4.7 eV, 7.0 at 5.8 eV, 9.9 at 7.0 eV and 7.6 at 8.5 eV.", "The mean index rises by 0.2255 from 656 to 486 nm, for an Abbe number of 8.0, which doesn't count, since the crystal absorbs at or near those wavelengths.", "Sunlight (AM1.5G) offers 6.7 mA/cm² above the band gap of 2.46 eV, of which a film 500 nm thick on a mirror, with no reflection at its front, absorbs 5.8. With only the radiative loss of a perfect absorber with that gap, a film's efficiency would be 11.6%."]}, "run_times": {"this_property": ["Our DFT code, HSE06 single point with band energies (16 atoms, 32 k-points, bands at 1 k-point, spin-polarised): 4.8 min on 16 vCPUs (AMD EPYC).", "Our DFT code, r²SCAN single point with independent-particle optics (16 atoms, 150 k-points, 75-point k-mesh for the optics, 201 bands, k·p interpolation between the k-points, spin-polarised): 6.6 min on 4 vCPUs (Intel Xeon).", "Our DFT code, r²SCAN single point with independent-particle optics (16 atoms, 150 k-points, 1 k-point for the optics, 59 empty bands, spin-polarised): 6.5 min on 4 vCPUs (Intel Xeon).", "Together these used 2.1 vCPU-hours."]}}